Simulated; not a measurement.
{"formula": "NaBNH5", "space_group": "Pbca", "property": "one free layer's structure and bands, and the energy to peel it off the crystal", "method": {"name": "r²SCAN+rVV10, with HSE06 for the gap that is marked so", "program": "dft", "known_error": "In our tests its exfoliation energies lay within the wide scatter of measurements for three crystals and 35% under the one measurement for a fourth, the gaps of 11 monolayers were on average a fifth narrower than tunnelling spectra give on a substrate (which itself narrows them), and the ionisation energies of three dichalcogenides were within 0.15 eV of the usual values on a substrate, so that with the narrow gaps their affinities came out 0.4 to 0.6 eV too large, while wide-gap BN's ionisation energy was 1.5 eV too small. Those tests were all without HSE06."}, "notes": ["The layers touch through hydrogen atoms and may be held by hydrogen bonds, which hold none of the crystals in our tests.", "X lies along the layer's a, and Y along its b.", "The layer's values leave out spin–orbit coupling.", "The shortest contact between the crystal's layers is H–H.", "The layer was relaxed with about 14 Å of vacuum between its images, keeping its symmetry, and wasn't tested for distortions or unstable vibrations. Its cell is converged to about 0.3% by its stress, with any steps made between relaxations in fixed cells.", "The space group and the ground state are the bulk crystal's, as are the sizes of the errors in the later notes, though their warnings about the method hold for the layer too.", "The remaining notes are on the crystal's structure and ground state.", "The gap in r²SCAN+rVV10 is typically 20 to 30% too narrow, by our tests."], "caution": "Some of these results are doubtful; see the notes after them.", "structure": {"free_layer": {"layer_group_in_its_standard_setting": "pb2_1a", "cell": {"a": 5.588, "b": 7.256, "gamma": 90.0}, "columns": ["element", "x", "y", "height_Å"], "atoms": [["Na", 0.6003, 0.0353, -1.171], ["Na", 0.8997, 0.5353, -1.171], ["Na", 0.1003, 0.0353, 1.171], ["Na", 0.3997, 0.5353, 1.171], ["B", 0.0639, 0.8942, -1.488], ["B", 0.4361, 0.3942, -1.488], ["B", 0.5639, 0.8942, 1.488], ["B", 0.9361, 0.3942, 1.488], ["N", 0.2148, 0.3979, -2.401], ["N", 0.2852, 0.8979, -2.401], ["N", 0.7148, 0.3979, 2.401], ["N", 0.7852, 0.8979, 2.401], ["H", 0.2487, 0.9525, -3.312], ["H", 0.2513, 0.4525, -3.312], ["H", 0.157, 0.2677, -2.584], ["H", 0.343, 0.7677, -2.584], ["H", 0.6198, 0.3271, -2.002], ["H", 0.8802, 0.8271, -2.002], ["H", 0.011, 0.0524, -1.128], ["H", 0.489, 0.5524, -1.128], ["H", 0.1098, 0.8036, -0.474], ["H", 0.3902, 0.3036, -0.474], ["H", 0.6098, 0.8036, 0.474], ["H", 0.8902, 0.3036, 0.474], ["H", 0.511, 0.0524, 1.128], ["H", 0.989, 0.5524, 1.128], ["H", 0.1198, 0.3271, 2.002], ["H", 0.3802, 0.8271, 2.002], ["H", 0.657, 0.2677, 2.584], ["H", 0.843, 0.7677, 2.584], ["H", 0.7487, 0.9525, 3.312], ["H", 0.7513, 0.4525, 3.312]], "relaxed_in": "r²SCAN+rVV10"}, "bulk_crystal": {"cell": {"a": 5.531, "b": 7.218, "c": 14.15}, "sites": [["Na", "8c", 0.0791, 0.0403, 0.1679], ["B", "8c", 0.053, 0.5914, 0.8577], ["N", "8c", 0.236, 0.0756, 0.9275], ["H", "8c", 0.006, 0.5648, 0.1701], ["H", "8c", 0.116, 0.6832, 0.788], ["H", "8c", 0.1345, 0.1658, 0.6106], ["H", "8c", 0.1819, 0.2013, 0.9518], ["H", "8c", 0.22, 0.5013, 0.9859]], "relaxed_in": "r²SCAN+rVV10", "starting_structure": "a measured one from the Crystallography Open Database"}}, "values": {"exfoliation_energy_meV_per_Å2": 15.3, "exfoliation_energy_meV_per_atom": 19, "layer_band_gap_eV": 4.49, "layer_gap_is_direct": false, "layer_least_direct_gap_eV": 4.74, "layer_valence_top_at": "a point 0.9 of the way from Γ to X", "layer_conduction_bottom_at": "Γ", "layer_band_gap_hse06_eV": 5.07, "layer_ionisation_energy_eV": 5.16, "layer_electron_affinity_eV": 0.66, "layer_magnetic_order": "none", "layer_thickness_between_outermost_nuclei_Å": 6.62, "layer_strain_when_freed_percent": {"least": 0.5, "greatest": 1.0}, "layer_spacing_in_the_crystal_Å": 7.07, "shortest_contact_between_layers_Å": 2.19}, "ground_state": {"method": "r²SCAN+rVV10", "program": "dft", "energy_above_hull_meV_per_atom": 36, "magnetic_order": "none"}, "notes_on_the_results": {"notes": ["Where the edges lie is less sure than the gap, since other valleys may come close.", "In HSE06, by the DFT code, at the same positions and without spin–orbit coupling, the layer's gap is 5.07 eV, indirect by 0.28 eV. The crystal's gap in HSE06 is 5.55 eV.", "The lowest empty level lies so near the vacuum's that it may be a diffuse state, which spreads out from the layer's faces. Its depth, and so the gap and the affinity, can depend much on the functional."]}, "run_times": {"this_property": ["r²SCAN+rVV10 single point, 8 runs (64 atoms, 32 k-points): 10 to 14 s each on 16 vCPUs (AMD EPYC), summing to 98 s.", "r²SCAN+rVV10 single point, 2 runs (32 atoms, 16 k-points, cell with vacuum): 29 s each on 4 vCPUs (AMD EPYC).", "r²SCAN+rVV10 relaxation in a fixed cell, 7 runs: from 13 s (32 atoms, 16 k-points, cell with vacuum, 3 steps) to 31 s (64 atoms, 32 k-points, 8 steps) on 16 vCPUs (AMD EPYC), summing to 2.3 min.", "r²SCAN+rVV10 single point with band energies, 3 runs (32 atoms, 16 k-points, cell with vacuum): from 18 s (bands at 44 k-points) to 22 s (bands at 16 k-points) on 16 vCPUs (AMD EPYC), summing to 59 s.", "HSE06 single point with band energies, 2 runs: 25 s (32 atoms, 8 k-points, bands at 2 k-points, cell with vacuum) and 31 s (64 atoms, 18 k-points, bands at 1 k-point) on 32 vCPUs (AMD EPYC).", "Together these used 1.9 vCPU-hours."]}}